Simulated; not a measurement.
{"formula": "Na2SeO4", "space_group": "Fddd", "property": "band gap", "method": {"name": "HSE06, without phonons or spin–orbit coupling, but for the values that name the coupling", "program": "dft"}, "notes": ["HSE06's band edges were sought on its k-mesh, at points where the ground state's bands lie at or near their edges, and where its own levels pointed to a narrower gap. So a place that symmetry doesn't fix is usually taken from those bands, and is only rough.", "Coordinates of k are in the reciprocal axes of the conventional cell."], "caution": "The crystal's structure or ground state is in some doubt; see the notes after the results.", "structure": {"origin_choice": 2, "cell": {"a": 6.091, "b": 10.09, "c": 12.549}, "sites": [["Na", "16f", 0.125, 0.4403, 0.125], ["Se", "8a", 0.125, 0.125, 0.125], ["O", "32h", 0.03, 0.2763, 0.4477]], "relaxed_in": "r²SCAN", "starting_structure": "a measured one from the Crystallography Open Database"}, "values": {"band_gap_eV": 5.65, "gap_type": "indirect", "valence_top_at": "near k = (0, 0.4, 0)", "conduction_bottom_at": "Γ", "least_direct_gap_eV": 5.72, "least_direct_gap_at": "Γ", "band_gap_with_spin_orbit_eV": 5.65}, "ground_state": {"method": "r²SCAN", "program": "dft", "energy_above_hull_meV_per_atom": 0, "band_gap_eV": 4.38, "magnetic_order": "none"}, "notes_on_the_results": {"notes": ["At their nearest, the two edges' k-points lie 0.25 Å⁻¹ apart.", "Spin–orbit coupling doesn't change the gap in r²SCAN on this structure, and so is taken not to change HSE06's.", "The remaining notes are on the crystal's structure and ground state.", "Learned potentials relaxed some other structures of this formula and put them higher, and DFT didn't calculate them, so one may still be lower."], "on_the_method": {"known_error": "In our tests on crystals other than halides to which it gave 4 to 6 eV, HSE06 missed 14 measured band gaps by 0.4 eV on average, nearly always too narrow, and 28 edges of absorption by as much, either way."}}, "run_times": {"this_property": ["HSE06 single point with band energies (14 atoms, 32 k-points, bands at 2 k-points): 18 s on 16 vCPUs (AMD EPYC).", "r²SCAN+SOC single point with band energies (14 atoms, 48 k-points, with a search for the band edges over many further k-points): 7 s on 16 vCPUs (AMD EPYC).", "Together these used 6.7 vCPU-minutes.", "Of these, the runs added for a study of the band edges with spin–orbit coupling (methods run: r²SCAN+SOC) used 1.9 vCPU-minutes.", "A calculation may also rest on runs that weren't added for it."]}}